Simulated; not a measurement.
{"formula": "K3Mn2Cl2F5", "space_group": "I4/mmm", "property": "magnetocrystalline anisotropy and orbital moments", "method": {"name": "r²SCAN with spin–orbit coupling, in the projected form, by second variation", "program": "dft", "known_error": "On insulators with first-row d³ or high-spin d⁵ ions in our tests, it missed the measured anisotropy by up to 0.35 meV per magnetic atom. On eight of those in the DFT code, second variation missed by up to 0.13 meV, which was half of that crystal's measured value, and gave the wrong sign for one with a tiny anisotropy. r²SCAN has no unique form for spins that can tilt. On 60 random magnets with small cells, in the DFT code but with older PAW data and coarser k-meshes, the spin–orbit part in its multicollinear form, which we trust less, differed from the projected form's by a median of 21%, and had the other sign for 6. In the projected form, second variation came within 10% of self-consistent runs for 56 of the 58 of those that had both."}, "notes": ["Spin–orbit coupling is added to the collinear state by second variation. In r²SCAN the spin moments within atomic spheres are Mn ±4.18 μB. This calculation leaves out the U, so its moments and gap differ from the ground state's. Without spin–orbit coupling, and on a rough k-mesh, the gap is about 3.9 eV.", "The anisotropy is for 0 K, and includes the dipolar energy. We haven't tested the orbital moments against measurements.", "The remaining notes are on the crystal's structure and ground state.", "In our tests on five chlorides and bromides, the gap in r²SCAN with a U was up to 1.5 eV too narrow. We have tested no fluoride, whose gap may be several eV too narrow.", "r²SCAN+U can choose the wrong magnetic order, or give one to a crystal that really has none."], "caution": "Some of these results are doubtful; see the notes after them.", "structure": {"cell": {"a": 4.272, "c": 23.717}, "sites": [["K", "2a", 0, 0, 0], ["K", "4e", 0, 0, 0.1699], ["Mn", "4e", 0, 0, 0.4123], ["Cl", "4e", 0, 0, 0.3062], ["F", "2b", 0, 0, 0.5], ["F", "8g", 0, 0.5, 0.085]], "relaxed_in": "r²SCAN+U (U = 1.7 eV on Mn)", "starting_structure": "a calculated one from the Alexandria database"}, "values": {"anisotropy_constant_MJ_per_m3": -0.034, "anisotropy_energy_meV_per_magnetic_atom": -0.023, "easy_plane_at_right_angles_to": "c", "direction_is_clear_of_the_known_error": false, "orbital_moments_μB": {"spins along c": {"Mn": 0.002}, "spins along [1 −1 0]": {"Mn": 0.003}}}, "ground_state": {"method": "r²SCAN+U", "program": "dft", "energy_above_hull_meV_per_atom": 0, "magnetic_order": "antiferromagnetic"}, "notes_on_the_results": {"notes": ["In the calculated order, spins are opposed in all of the Mn–Mn pairs at 4.16 Å and in all at 4.27 Å. The real crystal's pattern can be another.", "The spins come out lying in the plane at right angles to c. Along c they cost 0.0232 meV per magnetic atom more, so K = −0.0343 MJ/m³. K is less than semilocal functionals usually miss by in an insulator, so which direction is easier isn't settled. The order has less symmetry than the crystal, and this is for the domain whose spins are reversed by the shortest step along [1 −1 1] and kept by that along [111].", "In meV per magnetic atom, the energy along [1 −1 0] less that along c is made of −0.0330 from spin–orbit coupling in second variation and +0.0098 from the dipolar fields between the atoms (without a sample's shape). Half the change in each element's spin–orbit energy is K +0.0003, Mn −0.0214, Cl −0.0191, F +0.0073. That splits what two elements cause together equally between them, and would add up to the first part if second order were exact.", "Orbital moments are means over a site's atoms, projected on orthogonalised (Löwdin) atomic orbitals, in second variation, and positive where parallel to the atom's spin.", "The dipolar part is summed over the spin density of the run without spin–orbit coupling. It leaves out each atom's field on itself, taking an atom to be all the points that lie nearest to it. With touching spheres as the atoms, it would be +0.0151 meV per magnetic atom, in place of +0.0098.", "In its projected form, r²SCAN sees the spin density only along the direction that is being tested, so a tilt of the spins away from that direction has no exchange field.", "The finest k-mesh has 160 points, with a smearing of 0.05 eV. The directions are compared by their free energies at that smearing. The PAW data and the cutoff, of 627 eV, are the defaults of the DFT code."]}, "run_times": {"this_property": ["r²SCAN single point (24 atoms, 20 k-points, spin-polarised): 26 s on 8 vCPUs (Intel Xeon).", "NumPy and SciPy, dipolar sum over the spin density: 18 s on 8 vCPUs (Intel Xeon).", "r²SCAN single point with force-theorem magnetic anisotropy, continued from the converged state, 2 runs (24 atoms, 20 k-points, spin-polarised): 65 s and 2.7 min (160-point k-mesh for the non-self-consistent bands) on 8 vCPUs (Intel Xeon).", "Together these used 36 vCPU-minutes."]}}